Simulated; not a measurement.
{"formula": "AgCu3F6", "space_group": "C2/m", "property": "magnetic moments under pressure", "method": {"name": "r²SCAN, from cells of slightly less and more volume with the shape and atoms relaxed, at 0 K", "program": "dft", "known_error": "In our tests of r²SCAN on three strongly magnetic metals, the net moment's fall with pressure was within 12% of the measured one in two of them, but three times too small in YFe₂, and in 29 crystals whose d ln m/d ln V was 1 or more, another meta-GGA found no magnetic order in half, and typically differed by a factor of two in the rest."}, "notes": ["The remaining notes are on the crystal's structure and ground state.", "Without a U, r²SCAN can turn an insulating oxide or halide with moments into a metal.", "r²SCAN can give a metal moments that are too large, or that the real one lacks, and can choose the wrong order."], "caution": "The crystal's structure or ground state is in some doubt; see the notes after the results.", "structure": {"cell": {"a": 10.783, "b": 7.244, "c": 3.197, "beta": 92.26}, "sites": [["Ag", "2a", 0, 0, 0], ["Cu", "2b", 0, 0.5, 0], ["Cu", "4f", 0.25, 0.25, 0.5], ["F", "4i", 0.1835, 0, 0.474], ["F", "8j", 0.1204, 0.3075, 0.8974]], "relaxed_in": "r²SCAN", "starting_structure": "a calculated one from the Alexandria database"}, "values": {"log_moment_slope_with_log_volume": 0.11, "hydrostatic_bulk_modulus_GPa": 49.2}, "ground_state": {"method": "r²SCAN", "program": "dft", "energy_above_hull_meV_per_atom": 73, "magnetic_order": "ferromagnetic", "kind_of_order_is_decided_in_this_method": false}, "notes_on_the_results": {"notes": ["With 2% less and more volume (steps of 0.02 in ln V), and the shape and atoms relaxed, in the same magnetic order, the pressure changes by +1.00 and −0.97 GPa, which is a bulk modulus of 49.2 GPa. Each 1% of volume changes a by 0.00%, b by 0.01% and c by 0.94%, and the angles too.", "The integral of the spin density's size, which is 0.22 μB per atom, changes by −0.21% when squeezed and by +0.23% when stretched, so d ln m/d ln V is 0.11. The net moment doesn't change.", "The remaining notes are on the crystal's structure and ground state.", "The crystal's relaxation began in space group Cmmm with 10 atoms in the primitive cell, and didn't keep that symmetry.", "The magnetic order is undecided, since the lowest states are too close to rank with confidence.", "The ground state's Fermi level lies about 0.3 eV above a gap of about 0.6 eV, with 1 electron between them for every 10 atoms."]}, "run_times": {"this_property": ["r²SCAN relaxation in a fixed cell, 9 runs (40 atoms, 192 k-points, spin-polarised): from 3.0 min to 7.9 min (both of those: 4 steps) on 16 vCPUs, summing to 38 min."]}}